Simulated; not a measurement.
{"formula": "CaMn2Si4O12", "space_group": "P1", "property": "band gap and magnetic moments under pressure", "method": {"name": "r²SCAN+U (U = 1.7 eV on Mn), from cells of slightly less and more volume with the shape and atoms relaxed, at 0 K", "program": "dft", "known_error": "In our tests of r²SCAN on nine mostly stiff crystals without moments, the gap's dE/d ln V was on average 1.0 eV from the measured one and its dE/dP 7 meV per GPa, though a soft crystal's error per GPa can be many times that, and those tests say nothing of a magnet's slopes."}, "notes": ["The remaining notes are on the crystal's structure and ground state.", "In our tests on oxides, the gap in r²SCAN with a U missed measured ones by 0.5 eV on average, and was about as often too wide as too narrow.", "r²SCAN+U can choose the wrong magnetic order, or give one to a crystal that really has none.", "With a U, an order of the d orbitals can distort a crystal far more than it really does."], "caution": "Some of these results are doubtful; see the notes after them.", "structure": {"cell": {"a": 6.763, "b": 7.333, "c": 9.179, "alpha": 102.04, "beta": 101.83, "gamma": 95.33}, "sites": [["Ca", "1a", 0, 0, 0], ["Ca", "1a", 0.002, 0.4996, 0.4997], ["Mn", "1a", 0.5767, 0.2062, 0.7963], ["Mn", "1a", 0.5775, 0.7065, 0.2982], ["Mn", "1a", 0.7794, 0.3522, 0.1401], ["Mn", "1a", 0.7804, 0.8522, 0.6395], ["Si", "1a", 0.0735, 0.737, 0.2396], ["Si", "1a", 0.0749, 0.2375, 0.7405], ["Si", "1a", 0.3101, 0.3167, 0.2074], ["Si", "1a", 0.3111, 0.8163, 0.7081], ["Si", "1a", 0.4882, 0.9674, 0.0495], ["Si", "1a", 0.4885, 0.4673, 0.5479], ["Si", "1a", 0.8925, 0.5745, 0.8908], ["Si", "1a", 0.8939, 0.075, 0.3923], ["O", "1a", 0.0184, 0.9544, 0.2806], ["O", "1a", 0.0201, 0.4551, 0.7808], ["O", "1a", 0.0443, 0.6987, 0.0522], ["O", "1a", 0.0473, 0.1983, 0.5532], ["O", "1a", 0.0793, 0.3118, 0.1182], ["O", "1a", 0.0804, 0.811, 0.619], ["O", "1a", 0.292, 0.7185, 0.3291], ["O", "1a", 0.2939, 0.2191, 0.8299], ["O", "1a", 0.3213, 0.3564, 0.3919], ["O", "1a", 0.3232, 0.8557, 0.8926], ["O", "1a", 0.3528, 0.0969, 0.1467], ["O", "1a", 0.355, 0.597, 0.6468], ["O", "1a", 0.4943, 0.9548, 0.6796], ["O", "1a", 0.4947, 0.4539, 0.1796], ["O", "1a", 0.5986, 0.8266, 0.137], ["O", "1a", 0.6016, 0.3273, 0.6342], ["O", "1a", 0.6584, 0.6105, 0.501], ["O", "1a", 0.6598, 0.1097, 0.0039], ["O", "1a", 0.7305, 0.4328, 0.9403], ["O", "1a", 0.7325, 0.9331, 0.4427], ["O", "1a", 0.8039, 0.2385, 0.3166], ["O", "1a", 0.8036, 0.7386, 0.8144], ["O", "1a", 0.8913, 0.5957, 0.2711], ["O", "1a", 0.8919, 0.097, 0.7719]], "relaxed_in": "r²SCAN+U (U = 1.7 eV on Mn)", "starting_structure": "a calculated one from the Alexandria database"}, "values": {"gap_slope_with_pressure_meV_per_GPa": -4.2, "gap_slope_with_log_volume_eV": 0.45, "least_direct_gap_slope_with_log_volume_eV": 0.06, "log_moment_slope_with_log_volume": 0.17, "hydrostatic_bulk_modulus_GPa": 107}, "ground_state": {"method": "r²SCAN+U", "program": "dft", "energy_above_hull_meV_per_atom": 51, "band_gap_eV": 1.0, "magnetic_order": "antiferromagnetic"}, "notes_on_the_results": {"notes": ["With 2% less and more volume (steps of 0.02 in ln V), and the shape and atoms relaxed, in the same magnetic order, the pressure changes by +2.23 and −2.05 GPa, which is a bulk modulus of 107 GPa. Each 1% of volume changes a by 0.50%, b by 0.22% and c by 0.31%, and the angles too.", "The r²SCAN+U gap changes by −8 meV when squeezed and by +10 meV when stretched, so dE/d ln V is 0.45 eV and dE/dP is −4.2 meV per GPa.", "The least direct gap changes by 0 meV when squeezed and by +3 meV when stretched, so its dE/d ln V is 0.06 eV and its dE/dP is −0.6 meV per GPa. The two sides differ, so that slope is rough.", "The integral of the spin density's size, which is 0.44 μB per atom, changes by −0.33% when squeezed and by +0.35% when stretched, so d ln m/d ln V is 0.17.", "A slope of under 1 eV in the volume is within the method's error, so even its sign is unsure.", "The remaining notes are on the crystal's structure and ground state.", "The crystal's relaxation began in space group C2 with 19 atoms in the primitive cell, and didn't keep that symmetry."]}, "run_times": {"this_property": ["r²SCAN+U relaxation in a fixed cell, 11 runs (76 atoms, 60 k-points, spin-polarised): from 10 min (6 steps) to 15 min (8 steps) on 16 vCPUs (AMD EPYC), summing to 2.2 h.", "r²SCAN+U single point with band energies, 3 runs (76 atoms, 60 k-points, bands at 30 k-points, spin-polarised): 3.1 to 4.5 min each on 16 vCPUs (AMD EPYC), summing to 11 min.", "Together these used 38 vCPU-hours."]}}